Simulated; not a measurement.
{"title": "On bare CoO(100), SF₄ hands one F to one Co atom, while the rest of it bonds to an O atom", "sort": "barrier of a ligand's transfer to an oxide", "process": "A model of a step in thermal atomic layer etching. Materials and reagents are varied systematically, so this pair needn't be a known or workable etch.", "equation": "O* + SF₄ → O–SF₃* + F*", "notation": "A star marks what is bound to the surface. Each gas is the one written molecule, though some would condense or form dimers, as those of Al and Ga do strongly.", "surface": "bare CoO(100). The reacting atom is one of the top Co atoms, chosen for its low coordination. It starts with 5 O as neighbours. Only paths that hand the ligand to that atom were searched.", "series": [{"series": "On oxides, SF₄ hands one F to a metal atom, while the rest of it bonds to an O atom", "what_changes": "the surface", "here": "bare CoO(100)"}, {"series": "On the (100) face of a rock-salt oxide, SF₄ hands one F to a metal atom, while the rest of it bonds to an O atom", "what_changes": "the compound", "here": "CoO"}, {"series": "On bare CoO(100), a reagent hands one F to one Co atom, while the rest of it bonds to an O atom", "what_changes": "the reagent", "here": "SF₄"}, {"series": "On bare CoO(100), MF₄ hands one F to one Co atom, while the rest of it bonds to an O atom", "what_changes": "the central atom M", "here": "S"}], "method": {"slab": "The slab was cut from the crystal, at r²SCAN+rVV10's lattice, as a stoichiometric and nonpolar one whose ending the learned potential PET-MAD chose. Both its sides were relaxed in r²SCAN+rVV10 before its lowest atoms were held. Its ions start in high spin, in an antiferromagnetic order. The searches for lower electronic states keep that order, and no Hubbard U is used. For this record DFT relaxed all but the 32 held atoms of the slab's 128 (Co₆₄O₆₄), in a periodic cell of 11.94 by 12.27 Å at 76° (1.42 nm²) that is 22.5 Å high.", "dft": "Plane-wave PAW DFT, with a cutoff of 570 eV (around which the plane waves fade out), the Γ point alone, Gaussian smearing of 0.02 eV and a dipole correction. Each gas is one molecule in a box, at the same cutoff. Structures were converged on r²SCAN+rVV10's own forces, to 0.03 eV/Å unless a doubt says otherwise, by our optimiser, in which a learned potential only chooses the next point. Each energy is then a single point with a search for lower electronic states, magnetic ones included. The values in HSE06-D3(BJ), rev-vdW-DF2 and RPBE are such single points on r²SCAN+rVV10's structures, and not those methods' own minima or saddles. RPBE has no dispersion term, so can put a state that dispersion binds, as it does a large adsorbed molecule, far too high.", "search": "Paths were searched with the potential PET-MAD (PET-MAD-S 1.6, learned from r²SCAN without spin), with D3(BJ) added. From 32 choices of reacting atoms it relaxed 196 poses with the bonds half made, tried to climb from 25 of them to saddles, and drove the bonds from 20 other starts, and found 13 paths, repeats included. The choices were of these sorts: S goes to a bridging O of the same Co atom; S goes to a bridging O that isn't bonded to that Co atom. One of the lowest paths was then tried in DFT. Each saddle has a negative curvature in DFT, and was followed down on both sides. A lower path, or another reaction altogether, may exist. The chosen path began with the reagent's centre already on the anion, so DFT also sought the way there, by drawing that bond apart. That potential was shown Mg in place of Co, and Zn for the reacting atom.", "zero_point_terms": "They are harmonic, from the vibrations of 15 atoms at and around the reacting bonds, with all the others held.", "warnings": "The optimiser's points go through the program's interface for dynamics, which can warn of a trajectory's energy whenever the search jumps to an unrelated structure. A real change of electronic state at a given structure shows against its single point, and is then listed as a doubt."}, "known_errors": ["This sort of step hasn't been checked against measurements on surfaces.", "A search with twice the effort and another seed led DFT to a highest saddle or a product over 0.1 eV lower in 8 of 28 repeated cases (by up to 1.19 eV), and to another sort of outcome in 3. On bare oxides alone, it found a lower one in 4 of 7. A finer k-mesh changed 14 cases' energies by 0.003 eV on average (0.4% of their mean size), and by at most 0.01.", "Molecules and crystals passed our check of the changes between like cases, against measured or tabulated enthalpies, which include the vibrations that these energies lack. r²SCAN+rVV10's mean errors, with their shares of the enthalpies' mean size, were 0.17 eV (5%) for 19 sublimations of halides, 0.10 eV (9%) for 13 gaseous dimers and adducts, 0.31 eV (33%) for 9 gas reactions that each exchange two to four F for Cl (half of it from InF₃ alone) and 0.33 eV (35%) for 4 reactions that form gaseous acetylacetonates. In the first two groups its values mostly lie above the enthalpies. On r²SCAN+rVV10's structures the four shares were 4, 8, 50 and 52% in HSE06-D3(BJ); 11, 10, 39 and 46% in rev-vdW-DF2; 43, 42, 41 and 53% in RPBE; 4, 5, 35 and 24% in ωB97M-V.", "Energies are electronic ones, extrapolated to no smearing, with no zero-point, thermal or entropy terms and no spin–orbit coupling. They hold for this slab and coverage, and the slab's size wasn't varied for this case.", "Products in which the halogen has also taken the site of one of the surface's O weren't sought, so the series leave out the few that turned up. "], "doubts": ["Some of these results are doubtful; see the notes after them."], "reacting_bonds": {"site_and_mechanism": "S goes to a bridging O of the same Co atom", "bonds_to_form": ["F133–Co55", "S129–O108"], "bonds_to_break": ["S129–F133"], "bonds_free_to_break_or_stay": ["O108–Co55"]}, "outcome": "One saddle was found on the path.", "values": [{"quantity": "barrier", "definition": "The energy of the saddle less that of the adsorbed complex. The path itself starts 1.03 eV above the latter, and no barrier between those two was calculated.", "eV": {"r²SCAN+rVV10": 1.3, "HSE06-D3(BJ)": 1.44, "rev-vdW-DF2": 1.15, "RPBE": 1.1}, "agreement": "The slab's 3 methods with dispersion span 0.29 eV, or 22% of r²SCAN+rVV10's value.", "zero_point_term_to_add_eV": {"r²SCAN+rVV10": 0.0}}, {"quantity": "saddle's energy from the gas", "definition": "The energy of the saddle less that of the reactants apart. It's negative where the saddle lies below the gas's level.", "eV": {"r²SCAN+rVV10": -0.89, "HSE06-D3(BJ)": -0.43, "rev-vdW-DF2": -0.82, "RPBE": 0.2}, "agreement": "The slab's 3 methods with dispersion agree on the sign, and span 0.46 eV, or 52% of r²SCAN+rVV10's value. RPBE, without dispersion, has the opposite sign to r²SCAN+rVV10.", "zero_point_term_to_add_eV": {"r²SCAN+rVV10": -0.01}}, {"quantity": "reverse barrier", "definition": "The energy of the saddle less that of the path's end.", "eV": {"r²SCAN+rVV10": 0.33, "HSE06-D3(BJ)": 0.44, "rev-vdW-DF2": 0.44, "RPBE": 0.52}, "agreement": "The slab's 3 methods with dispersion span 0.11 eV, or 33% of r²SCAN+rVV10's value.", "zero_point_term_to_add_eV": {"r²SCAN+rVV10": -0.02}}, {"quantity": "adsorption energy", "definition": "The energy of the adsorbed complex less that of the reactants apart. It's negative where the gas binds. That state is a chemically bound adduct, with S129–O105 formed. Only places near the reacting sites were searched.", "eV": {"r²SCAN+rVV10": -2.19, "HSE06-D3(BJ)": -1.87, "rev-vdW-DF2": -1.97, "RPBE": -0.9}, "agreement": "The slab's 3 methods with dispersion agree on the sign, and span 0.32 eV, or 15% of r²SCAN+rVV10's value. RPBE, without dispersion, has the same sign as r²SCAN+rVV10.", "zero_point_term_to_add_eV": {"r²SCAN+rVV10": 0.0}}, {"quantity": "reaction energy", "definition": "The energy of the path's end less that of the reactants apart. It's negative where the step releases energy. The product is the minimum in which this path ends, and may not be the lowest.", "eV": {"r²SCAN+rVV10": -1.23, "HSE06-D3(BJ)": -0.87, "rev-vdW-DF2": -1.26, "RPBE": -0.32}, "agreement": "The slab's 3 methods with dispersion agree on the sign, and span 0.39 eV, or 32% of r²SCAN+rVV10's value. RPBE, without dispersion, has the same sign as r²SCAN+rVV10.", "zero_point_term_to_add_eV": {"r²SCAN+rVV10": 0.01}}, {"quantity": "reaction energy to the lowest product found", "definition": "The same equation's energy, to the lowest product of a separate search over sites and conformers, which a learned potential proposed and DFT relaxed. No path to that product was calculated. This case's series take this value. Its route or site: S goes to a bridging O of the same Co atom. In it Co55 is bonded to O105, F133 and O108; O106 is bonded to S129; S129 is bonded to O106, F132, F131 and F130; F133 is bonded to Co62 and Co55.", "eV": {"r²SCAN+rVV10": -1.6, "HSE06-D3(BJ)": -1.18, "rev-vdW-DF2": -1.66, "RPBE": -0.66}, "agreement": "The slab's 3 methods with dispersion agree on the sign, and span 0.48 eV, or 30% of r²SCAN+rVV10's value. RPBE, without dispersion, has the same sign as r²SCAN+rVV10."}], "rate_constants": {"about": "log₁₀ of rates in s⁻¹ over one saddle at one site, by harmonic transition-state theory. Each takes its method's energies, and r²SCAN+rVV10's quantum vibrations of the atoms that the zero-point terms cover, with those under 50 cm⁻¹ raised to that. The spread is that of the methods with dispersion. It isn't the whole error, since tunnelling, other paths, anharmonic motion and the other atoms' entropy are left out. None is given where a barrier is too low for the theory, or from a molecule that the method binds by under 3kT. They haven't been checked against measurements, and aren't rates of growth or etching.", "tables": [{"of": "From the adsorbed complex over the saddle. The molecule can desorb instead, so this doesn't rank gases by how readily they react.", "rates": [{"celsius": 150, "log10_per_second": {"r²SCAN+rVV10": -2.6, "HSE06-D3(BJ)": -4.3, "rev-vdW-DF2": -0.8, "RPBE": -0.3}, "spread_in_decades": 3.5}, {"celsius": 250, "log10_per_second": {"r²SCAN+rVV10": 0.3, "HSE06-D3(BJ)": -1.0, "rev-vdW-DF2": 1.8, "RPBE": 2.3}, "spread_in_decades": 2.8}, {"celsius": 350, "log10_per_second": {"r²SCAN+rVV10": 2.4, "HSE06-D3(BJ)": 1.2, "rev-vdW-DF2": 3.6, "RPBE": 4.0}, "spread_in_decades": 2.4}]}, {"of": "Backwards from the path's end over the saddle.", "rates": [{"celsius": 150, "log10_per_second": {"r²SCAN+rVV10": 7.9, "HSE06-D3(BJ)": 6.7, "rev-vdW-DF2": 6.7, "RPBE": 5.7}, "spread_in_decades": 1.2}, {"celsius": 250, "log10_per_second": {"r²SCAN+rVV10": 8.7, "HSE06-D3(BJ)": 7.7, "rev-vdW-DF2": 7.7, "RPBE": 6.8}, "spread_in_decades": 1.0}, {"celsius": 350, "log10_per_second": {"r²SCAN+rVV10": 9.2, "HSE06-D3(BJ)": 8.3, "rev-vdW-DF2": 8.3, "RPBE": 7.6}, "spread_in_decades": 0.9}]}]}, "notes": ["The bond S129–O108 is already made at the path's start, so the reagent is chemically bound there. A rough scan in DFT found no higher saddle on the way into that adduct.", "HSE06-D3(BJ)'s values are less sure, since the program warned of the surface before the step, the saddle, the path's end and the adsorbed complex (dispersion reference change).", "D3's coefficients for Co switch near these structures, by a step of about 0.08 eV for each such atom, so HSE06-D3(BJ)'s values, and any that build on them, are less sure."], "states": {"about": "All of these are r²SCAN+rVV10's, unless a key names another method. An atom's number is its place in the cell, and a bonded neighbour is any atom within about 1.3 times the sum of the covalent radii, which at a saddle can be a mere contact. Energies count from the surface before the step, with any arriving gas far away. An imaginary wavenumber is from DFT's curvature along a direction that the optimiser's model gave, so its size is a lower limit. Atoms' moments are Hirshfeld's. A slab's gap and edges are those of the whole thin slab at its k-points, surface states and underside included, so they aren't the material's own. Where a molecule has no bound empty level, its LUMO is a state of its box. The dipole is the whole cell's, and is positive where its positive end is on top.", "in_order": [{"state": "the surface before the step", "is": "a minimum", "lengths_Å": {"O108–Co55": 2.12}, "bonded_neighbours_Å": {"Co55": "O103 2.09, O106 2.09, O81 2.10, O108 2.12, O105 2.12", "O108": "Co61 2.09, Co62 2.09, Co47 2.10, Co55 2.12, Co60 2.13"}, "bader_charges_e": {"Co55": 1.3, "O108": -1.31}, "moments_muB": {"cell": 0.0, "Co55": 2.58}, "gap_eV": {"r²SCAN+rVV10": 1.05, "HSE06-D3(BJ)": 3.11}, "band_edges_from_the_vacuum_eV": {"r²SCAN+rVV10": {"highest_filled": -4.02, "lowest_empty": -2.97}, "HSE06-D3(BJ)": {"highest_filled": -5.07, "lowest_empty": -1.96}}, "dipole_e_Å": -0.01}, {"state": "the arriving gas", "is": "a molecule of SF₄", "lengths_Å": {"S129–F133": 1.56}, "bonded_neighbours_Å": {"S129": "F132 1.56, F133 1.56, F131 1.66, F130 1.66", "F133": "S129 1.56"}, "bader_charges_e": {"S129": 2.69, "F133": -0.68}, "homo_lumo_gap_eV": {"r²SCAN+rVV10": 5.68, "HSE06-D3(BJ)": 7.03}}, {"state": "the adsorbed complex", "is": "a minimum off the path, the lowest that was found with the gas whole, which may lie at another site", "energy_eV": -2.19, "lengths_Å": {"S129–F133": 1.84, "S129–O105": 1.56, "F133–Co54": 2.07}, "bonded_neighbours_Å": {"Co54": "O110 2.04, O109 2.11, O99 2.12, O71 2.16, F133 2.07", "O105": "S129 1.56", "S129": "O105 1.56, F131 1.82, F130 1.83, F132 1.84, F133 1.84", "F133": "S129 1.84, Co54 2.07"}, "bader_charges_e": {"Co54": 1.35, "O105": -1.36, "S129": 2.28, "F133": -0.64, "sum over the atoms from the gas": -0.27}, "moments_muB": {"cell": 0.0, "Co55": 2.59}, "gap_eV": {"r²SCAN+rVV10": 1.04, "HSE06-D3(BJ)": 3.14}, "dipole_e_Å": -0.52, "other_bonds_since_the_reactants": "Co50–F130, Co54–F133, Co55–F131, Co62–F132 and O105–S129 formed, and Co27–O105 parted"}, {"state": "the path's start", "is": "a minimum", "energy_eV": -1.17, "lengths_Å": {"F133–Co55": 2.18, "S129–O108": 1.81, "S129–F133": 1.68, "O108–Co55": 2.21}, "other_bonds_since_the_reactants": "Co60–F130 and Co62–F131 formed"}, {"state": "the saddle", "is": "a saddle", "energy_eV": -0.89, "lengths_Å": {"F133–Co55": 1.86, "S129–O108": 1.64, "S129–F133": 2.35, "O108–Co55": 2.31}, "angles_deg": {"S129–F133–Co55": 102, "O108–Co55–F133": 72, "F133–S129–O108": 75, "Co55–O108–S129": 111}, "imaginary_wavenumber_per_cm": 153, "bonded_neighbours_Å": {"Co55": "F133 1.86, O106 2.13, O81 2.14, O103 2.15, O105 2.16", "O108": "S129 1.64", "S129": "F132 1.61, F131 1.75, F130 1.76, O108 1.64", "F133": "Co55 1.86"}, "bader_charges_e": {"Co55": 1.38, "O108": -1.24, "S129": 2.21, "F133": -0.69, "sum over the atoms from the gas": -0.37}, "moments_muB": {"cell": 0.0, "Co55": 2.6}, "gap_eV": {"r²SCAN+rVV10": 0.92, "HSE06-D3(BJ)": 2.66}, "dipole_e_Å": -0.62, "other_bonds_since_the_reactants": "Co60–F130 and Co62–F131 formed, and Co47–O108 parted"}, {"state": "the path's end", "is": "a minimum", "energy_eV": -1.23, "lengths_Å": {"F133–Co55": 1.83, "S129–O108": 1.52, "S129–F133": 3.27, "O108–Co55": 2.34}, "bonded_neighbours_Å": {"Co55": "F133 1.83, O103 2.09, O106 2.16, O105 2.18, O81 2.22", "O108": "S129 1.52", "S129": "O108 1.52, F132 1.55, F131 1.78, F130 1.81", "F133": "Co55 1.83"}, "bader_charges_e": {"Co55": 1.36, "O108": -1.37, "S129": 2.48, "F133": -0.74, "sum over the atoms from the gas": -0.23}, "moments_muB": {"cell": 0.0, "Co55": 2.58}, "gap_eV": {"r²SCAN+rVV10": 0.86, "HSE06-D3(BJ)": 3.08}, "dipole_e_Å": -0.6, "other_bonds_since_the_reactants": "Co60–F130 and Co62–F131 formed, and Co47–O108 and Co61–O108 parted"}]}, "structures": {"about": "Positions in Å of the reacting groups and the atoms that hold them, with the vacuum along +z. The minima and saddles are r²SCAN+rVV10's. The slab is periodic in its plane, so two bonded atoms may be printed a cell apart.", "the path's start": "Co55 2.97 6.04 12.37; Co60 6.04 6.07 12.41; Co61 6.06 3.00 12.34; Co62 2.94 2.96 12.41; O81 3.01 5.98 10.25; O103 1.48 7.52 12.29; O105 1.50 4.52 12.29; O106 4.48 7.50 12.29; O108 4.50 4.49 12.72; S129 4.58 4.42 14.53; F130 5.71 5.81 14.48; F131 3.20 3.30 14.49; F132 4.41 4.60 16.16; F133 3.40 5.61 14.46", "the saddle": "Co55 2.95 6.06 12.44; Co60 6.03 6.09 12.42; Co61 6.13 2.96 12.34; Co62 2.92 2.96 12.42; O81 3.01 5.97 10.30; O103 1.44 7.57 12.26; O105 1.48 4.49 12.28; O106 4.51 7.51 12.27; O108 4.54 4.44 12.91; S129 4.74 4.25 14.52; F130 5.74 5.71 14.49; F131 3.31 3.25 14.51; F132 4.27 4.73 15.98; F133 3.08 5.90 14.29", "the path's end": "Co55 2.84 6.17 12.55; Co60 6.04 6.11 12.45; Co61 6.19 2.90 12.29; Co62 2.90 2.94 12.48; O81 3.01 5.97 10.34; O103 1.39 7.64 12.18; O105 1.49 4.47 12.31; O106 4.51 7.51 12.30; O108 4.41 4.53 13.10; S129 4.87 4.11 14.50; F130 6.04 5.49 14.48; F131 3.52 2.95 14.56; F132 4.11 4.90 15.60; F133 2.55 6.42 14.33"}, "notes_on_the_results": {"doubts": ["The path's start lies 1.03 eV above the adsorbed complex. No path up to it was converged, so a higher saddle may lie there.", "The program warned of the lowest product in HSE06-D3(BJ) (dispersion reference change).", "In the adsorbed complex the gas has pulled O105 off Co62, Co54, Co27, Co50 and Co55, and values that count from or to this state include that.", "In the path's end the slab's own bonds Co47–O108 and Co61–O108 have also parted, and its energy includes that rebuilding.", "In the lowest product the slab's own bonds Co25–O106 and Co49–O106 have also parted, and its energy includes that rebuilding."]}, "run_times": ["search for a molecule's low forms with the learned potential OrbMol-v2 (5 atoms): 15 s on 8 vCPUs (AMD EPYC).", "search for the step's paths with the learned potential PET-MAD and D3(BJ) (133 atoms): 4,036 s on 16 vCPUs (AMD EPYC).", "r²SCAN+rVV10 relaxation, with the learned potential PET-MAD choosing the steps, 5 runs (128 to 133 atoms): 945 to 5,644 s each on 16 vCPUs (AMD EPYC, Intel Xeon).", "r²SCAN+rVV10 single point, with a search for lower electronic states, 8 runs (128 to 133 atoms): 676 to 5,964 s each on 16 vCPUs (AMD EPYC, Intel Xeon).", "r²SCAN+rVV10 relaxation of a molecule in the DFT code, with the learned potential PET-MAD choosing the steps (5 atoms): 18 s on 8 vCPUs (AMD EPYC).", "r²SCAN+rVV10 single point of a molecule in the DFT code, with a search for lower electronic states (5 atoms): 20 s on 8 vCPUs (AMD EPYC).", "r²SCAN+rVV10 search for saddles and their ends in the DFT code, with the learned potential PET-MAD choosing the steps, 2 runs (133 atoms): 5,739 to 21,492 s each on 16 vCPUs (AMD EPYC).", "search for the lowest product with the learned potential PET-MAD and D3(BJ) (133 atoms): 416 s on 16 vCPUs (AMD EPYC).", "rev-vdW-DF2 single point, with a search for lower electronic states, 2 runs (128 to 133 atoms): 345 to 621 s each on 16 vCPUs (AMD EPYC, Intel Xeon).", "RPBE single point, with a search for lower electronic states, 2 runs (128 to 133 atoms): 1,169 to 3,187 s each on 16 vCPUs (Intel Xeon).", "HSE06-D3(BJ) single point, with a search for lower electronic states, 2 runs (128 to 133 atoms): 2,577 to 8,309 s each on 16 vCPUs (AMD EPYC, Intel Xeon).", "rev-vdW-DF2 single point of a molecule in the DFT code, with a search for lower electronic states (5 atoms): 12 s on 8 vCPUs (AMD EPYC).", "RPBE single point of a molecule in the DFT code, with a search for lower electronic states (5 atoms): 6 s on 8 vCPUs (AMD EPYC).", "HSE06-D3(BJ) single point of a molecule in the DFT code, with a search for lower electronic states (5 atoms): 25 s on 8 vCPUs (AMD EPYC).", "rev-vdW-DF2 single points on 3 structures in the DFT code, with a search for lower electronic states (133 atoms): 1,240 s on 16 vCPUs (Intel Xeon).", "RPBE single points on 3 structures in the DFT code, with a search for lower electronic states (133 atoms): 2,736 s on 16 vCPUs (AMD EPYC).", "HSE06-D3(BJ) single points on 3 structures in the DFT code, with a search for lower electronic states (133 atoms): 12,940 s on 16 vCPUs (AMD EPYC).", "r²SCAN+rVV10 force constants by finite differences in the DFT code, 4 runs (128 to 133 atoms): 2,863 to 8,039 s each on 16 vCPUs (AMD EPYC, Intel Xeon).", "r²SCAN+rVV10 force constants by finite differences in the DFT code (5 atoms): 120 s on 8 vCPUs (AMD EPYC)."]}